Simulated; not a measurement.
{"series": "Loss of SiH3 from Bi(SiH3)Z2 as a radical, in the gas", "what_changes": "the ligand Z, which stays", "about": "These values are gathered from the members' own records, and the series may have further members that aren't given here. A pair of members is compared in the methods that have both. The methods disagree on it if two put it in opposite orders, each by more than any stated margin, and it's otherwise too close to tell if one is within that margin. Signs are counted likewise. A percentage is null where the mean size is within the margin. Agreement between methods doesn't show that they're right.", "quantities": [{"quantity": "the reaction's enthalpy at 298 K, in kJ/mol", "methods_and_checks": ["Single points, in Gaussian bases, on PBE0-D3(BJ) structures, with shared vibrational and spin–orbit terms. CCSD(T) is in a triple-zeta basis, with MP2's correction to quadruple zeta. A member may never have been made. The check that follows covers only the members that are marked as within it. On 36 measured main-group bond enthalpies (nearly all to H, halogens or alkyls, and none of them to Ga or In), ωB97M-V is off by a mean of 10 kJ/mol (3.1%), and passes the marks that were set beforehand."], "members": [{"member": "BiH2(SiH3) (Z = H)", "ωB97M-V": 218.0, "PBE0-D3(BJ)": 216.9, "r²SCAN-D4": 203.5, "ωB97M(2)": 220.7, "CCSD(T)": 215.9}, {"member": "BiMe2(SiH3) (Z = Me)", "ωB97M-V": 219.5, "PBE0-D3(BJ)": 218.0, "r²SCAN-D4": 204.8, "ωB97M(2)": 222.5, "CCSD(T)": 218.1}, {"member": "Bi(SiH3)3 (Z = SiH3, silyl)", "ωB97M-V": 223.4, "PBE0-D3(BJ)": 221.6, "r²SCAN-D4": 205.9, "ωB97M(2)": 226.9, "CCSD(T)": 221.9}, {"member": "Bi(SiH3)Cl2 (Z = Cl)", "ωB97M-V": 198.8, "PBE0-D3(BJ)": 197.4, "r²SCAN-D4": 184.6, "ωB97M(2)": 201.6, "CCSD(T)": 198.3}], "agreement": {"margin": 4.0, "all methods": {"on_each_member's_sign": {"agree": 4, "disagree": 0}, "on_each_pair's_order": {"agree": 3, "disagree": 0, "too_close_to_tell": 3}}, "PBE0-D3(BJ) against ωB97M-V": {"on_each_member's_sign": {"agree": 4, "disagree": 0}, "on_each_pair's_order": {"agree": 4, "disagree": 0, "too_close_to_tell": 2}, "mean_difference": -1.45, "mean_absolute_difference_as_percent_of_the_mean_size": 0.7, "mean_absolute_difference_in_changes_between_members_as_percent_of_their_mean_size": 2.9}, "r²SCAN-D4 against ωB97M-V": {"on_each_member's_sign": {"agree": 4, "disagree": 0}, "on_each_pair's_order": {"agree": 3, "disagree": 0, "too_close_to_tell": 3}, "mean_difference": -15.2, "mean_absolute_difference_as_percent_of_the_mean_size": 7.1, "mean_absolute_difference_in_changes_between_members_as_percent_of_their_mean_size": 13.4}, "ωB97M(2) against ωB97M-V": {"on_each_member's_sign": {"agree": 4, "disagree": 0}, "on_each_pair's_order": {"agree": 4, "disagree": 0, "too_close_to_tell": 2}, "mean_difference": 3.0, "mean_absolute_difference_as_percent_of_the_mean_size": 1.4, "mean_absolute_difference_in_changes_between_members_as_percent_of_their_mean_size": 3.5}, "CCSD(T) against ωB97M-V": {"on_each_member's_sign": {"agree": 4, "disagree": 0}, "on_each_pair's_order": {"agree": 4, "disagree": 0, "too_close_to_tell": 2}, "mean_difference": -1.38, "mean_absolute_difference_as_percent_of_the_mean_size": 0.6, "mean_absolute_difference_in_changes_between_members_as_percent_of_their_mean_size": 6.5}}}, {"quantity": "the length of the bond that breaks, in Å", "methods_and_checks": ["Relaxed in PBE0-D3(BJ), in the DFT code. On 33 measured gas-phase bond lengths, PBE0-D3(BJ) is off by a mean of 0.009 Å (0.5%), and passes the marks that were set beforehand."], "members": [{"member": "BiH2(SiH3) (Z = H)", "PBE0-D3(BJ)": 2.657}, {"member": "BiMe2(SiH3) (Z = Me)", "PBE0-D3(BJ)": 2.654}, {"member": "Bi(SiH3)3 (Z = SiH3, silyl)", "PBE0-D3(BJ)": 2.65}, {"member": "Bi(SiH3)Cl2 (Z = Cl)", "PBE0-D3(BJ)": 2.68}]}]}